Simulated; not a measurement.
{"formula": "Sr4Fe3O10", "space_group": "I4/mmm", "property": "magnetic ground state among collinear orders", "method": {"name": "r²SCAN+U (U = 2.5 eV on Fe)", "program": "dft", "known_error": "On oxides and halides with a U in our tests, it told rightly whether a magnet has a net moment or is an antiferromagnet in 158 of 184, missed measured ordered moments by 0.3 μB on average, and gave an order to 10 of 11 that really have none. Its competing phases and elements may have used any of our builds. Put on one zero, their energies agreed within 0.13 meV per atom in nine of ten, but about one magnetic run in fifty ended in another state."}, "notes": ["The moments are spins alone, and a site's is that within a sphere whose radius is about 0.4 of its atom's shortest bond.", "A label such as Fe1 counts that element's sites, in the structure's order.", "The polarisation is averaged over about 0.1 eV."], "caution": "Some of these results are doubtful; see the notes after them.", "values": {"magnetic_order": "ferromagnetic", "kind_of_order_is_decided_in_this_method": false, "net_moment_μB_per_formula_unit": 12.0, "magnetisation_T": 0.68, "site_moments_μB": {"Fe1": 3.56, "Fe2": 3.44, "O1": 0.07, "O2": 0.04, "O3": 0.05, "O4": 0.06}, "spin_polarisation_at_fermi_level_percent": 100, "whole_band_gap_of_the_insulating_spin_eV": 1.09, "list_of_orders": [{"order": "parallel spins", "energy_meV_per_magnetic_atom": 0}, {"order": "spins opposed in none of the Fe1–Fe1 pairs at 3.86 Å, none of the Fe2–Fe2 pairs at 3.86 Å, none of the Fe1–Fe2 pairs at 3.87 Å and all of the Fe2–Fe2 pairs at 6.72 Å", "energy_meV_per_magnetic_atom": 1.2}, {"order": "spins opposed in 1/4 of the Fe1–Fe1 pairs at 3.86 Å, 1/4 of the Fe2–Fe2 pairs at 3.86 Å, none of the Fe1–Fe2 pairs at 3.87 Å and 1/4 of the Fe2–Fe2 pairs at 6.72 Å", "energy_meV_per_magnetic_atom": 26}, {"order": "spins opposed in all of the Fe1–Fe1 pairs at 3.86 Å, all of the Fe2–Fe2 pairs at 3.86 Å, all of the Fe1–Fe2 pairs at 3.87 Å and half of the Fe2–Fe2 pairs at 6.72 Å", "energy_meV_per_magnetic_atom": 352}]}, "structure": {"cell": {"a": 3.854, "c": 27.803}, "sites": [["Sr", "4e", 0, 0, 0.2985], ["Sr", "4e", 0, 0, 0.4315], ["Fe", "2a", 0, 0, 0], ["Fe", "4e", 0, 0, 0.1395], ["O", "4c", 0, 0.5, 0], ["O", "4e", 0, 0, 0.0704], ["O", "4e", 0, 0, 0.2086], ["O", "8g", 0, 0.5, 0.1386]], "relaxed_in": "r²SCAN+U (U = 2.5 eV on Fe)", "starting_structure": "a calculated one from the Alexandria database"}, "ground_state": {"method": "r²SCAN+U", "program": "dft", "energy_above_hull_meV_per_atom": 0}, "notes_on_the_results": {"notes": ["By their coarse meshes of k-points, the list's energies can be several meV off.", "The magnetic order is undecided, since the lowest states are too close to rank with confidence. One of them has opposed spins and no net moment, and the values are for another. The pairs that O bridges at over 140° are Fe–O–Fe at 3.85 Å (179 to 180°) and 3.88 Å (180°).", "This is the lowest state found from 12 collinear starts. The list's distances and energies, per Fe, are from rougher runs with fewer k-points, on the structure relaxed from parallel spins. With the two compared states relaxed and with the full k-points, the best other state lies 1.3 meV per Fe higher. The list leaves out further states, from +36 up.", "The Fe ions lie on a symmetry axis and, by a rough count from the net moment, may have their d level partly filled, and no run started from a Jahn–Teller distortion that alternates from ion to ion. So r²SCAN+U could have missed a gap that needs such a distortion, or an order of the orbitals or charges.", "The electrons with a U may settle in several states, and this is the lowest that a search found in this cell.", "It is a half-metal, with its gap in the minority spin.", "The crystal comes out as a metal with its U, which suits insulators: a U favours moments, and an order of charges or orbitals that would open a gap can be missed."]}}